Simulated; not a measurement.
{"formula": "La2PtSe", "space_group": "R-3m", "property": "electric field gradients and quadrupole couplings", "method": {"name": "r²SCAN+rVV10", "program": "dft", "known_error": "In our tests on 74 crystals, 83 quadrupole couplings of various elements lay typically 10% from the measured ones, and within 25% four times in five, though small ones can be far off."}, "notes": ["The gradients are for atoms at rest. Vzz is the tensor's principal value of largest size. A coupling is the size of eQVzz/h, for the isotope's tabulated quadrupole moment Q (Stone, IAEA, INDC(NDS)-0833, 2021).", "Spin–orbit coupling is left out, which can move the gradients at and beside Pt. In our tests it moved some heavy elements' by next to nothing, and Bi's in Bi₂Se₃ by over half."], "caution": "Some of these results are doubtful; see the notes after them.", "structure": {"cell": {"a": 4.189, "c": 22.268}, "sites": [["La", "6c", 0, 0, 0.2566], ["Pt", "3a", 0, 0, 0], ["Se", "3b", 0, 0, 0.5]], "relaxed_in": "r²SCAN+rVV10", "starting_structure": "a calculated one from the Alexandria database"}, "values": {"sites": {"La": {"Vzz_1e21_V_per_m2": -7.26, "asymmetry": 0.0, "Vzz_axis": "along c", "isotope": "139La", "quadrupole_coupling_size_MHz": 36.2, "highest_NQR_line_MHz": 7.75}, "Pt": {"Vzz_1e21_V_per_m2": null}, "Se": {"Vzz_1e21_V_per_m2": 0.12, "asymmetry": 0.0}}}, "ground_state": {"method": "r²SCAN+rVV10", "program": "dft", "energy_above_hull_meV_per_atom": 59, "magnetic_order": "none"}, "notes_on_the_results": {"notes": ["In 10²¹ V/m², Vzz comes out as −6.35 (asymmetry 0.00) at Pt. That isn't given as a value, since it's what is left of large parts that cancel, on which our codes have disagreed.", "At Se, a coarser mesh of k-points may change the gradient by up to a quarter, or by 0.04 × 10²¹ V/m² where it is small.", "The remaining notes are on the crystal's structure and ground state.", "Spin–orbit coupling takes the ground state's density of states at the Fermi level from 0.47 to 0.33 per eV per atom."]}, "run_times": {"this_property": ["r²SCAN+rVV10 single point with electric field gradients, 2 runs (4 atoms): 15 s (4,000 k-points) and 27 s (10,584 k-points) on 16 vCPUs (AMD EPYC)."]}}